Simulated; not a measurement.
{"formula": "CaO2", "space_group": "I4/mmm", "property": "core-level binding energy in X-ray photoemission", "of": {"line": "O 1s"}, "method": {"name": "HSE06 without the valence electrons' spin–orbit coupling, with a core electron taken out of one atom in a supercell of 48 atoms, and the valence electrons relaxed (ΔSCF)", "program": "dft", "known_error": "In our tests without moments, this calculation in HSE06 missed 25 measured lines of B to Ti by 0.45 eV on average, mostly on the low side."}, "notes": ["The hole leaves the supercell charged. The DFT code adds 0.78 eV for its periodic images, with the electrons' permittivity of 3.1 to 3.3 that it gives in r²SCAN.", "Counted from the valence band's top, an energy tells as much of that top as of the atom's charge, and a spectrum that is counted from the Fermi level would lie higher.", "The energies are the calculation's own, with no measured line to set their scale. In the supercell, the DFT code's search for a lower state of the electrons was off. Satellites, vibrations and surfaces are left out.", "The remaining notes are on the crystal's structure and ground state.", "A real form can lie above another if it is made at high pressure or temperature. DFT can also misrank two forms, as r²SCAN puts rutile above anatase, and hcp Co above bcc.", "The gap in r²SCAN is typically 20 to 30% too narrow, by our tests."], "structure": {"cell": {"a": 3.268, "c": 6.735}, "sites": [["Ca", "2a", 0, 0, 0], ["O", "4e", 0, 0, 0.389]], "relaxed_in": "r²SCAN", "starting_structure": "a calculated one from the Materials Project"}, "values": {"binding_energy_from_the_valence_band_top_eV": 529.21, "counted_from": "the valence band's top"}, "ground_state": {"method": "r²SCAN", "program": "dft", "energy_above_hull_meV_per_atom": 80, "magnetic_order": "none"}, "notes_on_the_results": {"notes": ["The same calculation in plain r²SCAN gives 530.56 eV. Part of that difference is the core's own, and alike in all of the element's crystals.", "The remaining notes are on the crystal's structure and ground state.", "The crystal lies 80 meV per atom above another structure of this formula, one from OQMD in space group C2/c."]}, "run_times": {"this_property": ["HSE06 single point (3 atoms, 128 k-points): 5 s on 16 vCPUs (AMD EPYC).", "r²SCAN DFPT permittivity and Born charges with their ground state (3 atoms, 245 k-points, further k-points of its own for the field's response): 6 s on 4 vCPUs (AMD EPYC).", "pydefect, image-charge correction: 1 s on 4 vCPUs (Intel Xeon).", "HSE06 ΔSCF core-level binding energy from a ground state and a spin-polarised core-hole run (48 atoms, 2×2×2 k-mesh): 5.5 min on 16 vCPUs (AMD EPYC).", "r²SCAN single point (3 atoms, 128 k-points): 3 s on 4 vCPUs (AMD EPYC).", "r²SCAN ΔSCF core-level binding energy from a ground state and a spin-polarised core-hole run (48 atoms, 2×2×2 k-mesh): 25 s on 16 vCPUs (AMD EPYC).", "Together these used 97 vCPU-minutes."]}}